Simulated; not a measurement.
{"formula": "SrSn3S4", "space_group": "Pm", "property": "second-order optical susceptibility", "method": {"name": "r²SCAN perturbation theory to third order, for the electrons at low frequency with the ions held, on the structure from r²SCAN+rVV10", "program": "The DFT code, with our own scripts for the figures over directions", "known_error": "In our tests on CdTe, ZnGeP₂, GaAs and ZnO, whose gaps in r²SCAN are under 1.5 eV, the largest entries were 1.2, 1.2, 1.35 and 3.2 times those measured with infrared light (ZnO's by Zu et al., arXiv:2304.14532), and a smaller entry was far rougher."}, "notes": ["The response has local fields but no excitons, and keeps r²SCAN's own gap, which is about 1.0 eV on its k-mesh, though a mesh can miss the band edges.", "d is half of χ⁽²⁾, in Voigt's notation with x along a, y along b and z normal to both. Symmetry, and Kleinman's at low frequency, gives the entries that aren't listed, and all change sign in the inverted crystal.", "A powder's d is Kurtz and Perry's root mean square over orientations, which ignores phase matching. The largest d is a size, without its sign.", "Where a cation has a lone pair, as Pb, Bi and Sn can, r²SCAN can greatly overstate the polar distortion, as it did in PbTiO₃ and Sn₂P₂S₆.", "The values leave out spin–orbit coupling."], "caution": "The crystal's structure or ground state is in some doubt; see the notes after the results.", "structure": {"cell": {"a": 4.332, "b": 4.044, "c": 11.374, "beta": 92.04}, "sites": [["Sr", "1a", 0, 0, 0], ["Sn", "1a", 0.2075, 0, 0.5103], ["Sn", "1b", 0.5227, 0.5, 0.7302], ["Sn", "1b", 0.7185, 0.5, 0.2417], ["S", "1a", 0.3308, 0, 0.2518], ["S", "1a", 0.9171, 0, 0.7372], ["S", "1b", 0.4901, 0.5, 0.956], ["S", "1b", 0.8238, 0.5, 0.4628]], "relaxed_in": "r²SCAN+rVV10", "starting_structure": "a calculated one from the Open Quantum Materials Database"}, "values": {"powder_d_pm_per_V": 30.0, "largest_d_with_pump_and_harmonic_polarised_alike_pm_per_V": 43.3, "light_polarised_for_that_d": "at θ = 72° from z and φ = 53° from x", "d_pm_per_V": {"d12": 29.6, "d11": 20.9, "d13": 19.6, "d32": 14.4, "d33": -11.1, "d31": -2.02}, "refractive_indices_for_light_polarised": {"at θ = 18° from z and φ = 180° from x": 3.111, "at θ = 72° from z and φ = 0° from x": 3.319, "along b": 3.499}, "miller_ratio_pm_per_V": 0.03}, "ground_state": {"method": "r²SCAN+rVV10", "program": "dft", "energy_above_hull_meV_per_atom": 32, "magnetic_order": "none"}, "notes_on_the_results": {"notes": ["Miller's ratio is the powder's d over the cube of the mean linear susceptibility. The run bounds its own numerical error at 0.34 pm/V in an entry of d.", "The remaining notes are on the crystal's structure and ground state.", "At its size, the gap in r²SCAN+rVV10 is typically 20 to 40% too narrow, by our tests, and can be under half the real one."]}, "run_times": {"this_property": ["r²SCAN DFPT Raman tensors and χ⁽²⁾ with their ground state (8 atoms, 72 k-points, 780-point k-mesh for the density and further k-points of its own for the field's response): 14 min on 16 vCPUs (AMD EPYC)."]}}